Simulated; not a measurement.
{"formula": "Hf2FeAl", "space_group": "P4/mmm", "property": "orbital make-up of the electronic states", "method": {"name": "r²SCAN, with Löwdin's projections of the states", "program": "our DFT code", "known_error": "In our tests on 61 crystals, our DFT code and VASP agreed within 0.05 eV on a centre and 1 point on a share nine times in ten, but another choice of orbitals often changes a share by 10 to 60% of itself, and typically moves a centre by 0.1 eV, or by 0.3 for an early metal's d and 0.7 for a metal's p."}, "notes": ["Our DFT code projects the states on free atoms' orbitals, made orthogonal by Löwdin's method, and our own script averages over energy, so counts and shares are approximate.", "A shell's centre is the mean energy of the middle 80% of its filled states, over all its element's atoms, and its marks are the means around their 10% and 90% points. Its count includes its share of the bonds, so a formally empty shell has one too.", "Energies are from the Fermi level, and states are counted down to −12 eV, or −17 for Hf 5d and Al 3p. A shell may have gaps between its marks, so its centre is a mean and needn't be a level. Weight in a distant band can pull a mark far out, and the centre too.", "Densities of states are of both spins, and are converged to about 5%, except beside narrow peaks and in dips. Those at the Fermi level are averaged over about 0.1 eV, so beside a steep edge they take in its tail.", "The rest of the states lies in shells that aren't named, such as most elements' outer s, or in no orbital, as between the atoms. Most metals' empty p shells aren't projected on, so their neighbours' counts and shares take in part of that weight.", "These states are calculated without spin–orbit coupling, which would split Hf 5d.", "The remaining notes are on the crystal's structure and ground state.", "r²SCAN puts the magnetic metals Cr, Fe and Co too low in energy beside many of their compounds, so one that has been made can seem unstable, most of all where that element is among its competing phases.", "r²SCAN can give a metal moments that are too large, or that the real one lacks, and can choose the wrong order."], "structure": {"cell": {"a": 3.255, "c": 6.547}, "sites": [["Hf", "2g", 0, 0, 0.229], ["Fe", "1c", 0.5, 0.5, 0], ["Al", "1d", 0.5, 0.5, 0.5]], "relaxed_in": "r²SCAN", "starting_structure": "a calculated one from the Alexandria database"}, "values": {"filled_shells": {"Hf 5d": {"electrons_per_atom": 3.2, "centre_eV": -2.44, "lower_mark_eV": -4.9, "upper_mark_eV": -0.7}, "Fe 3d": {"electrons_per_atom": 6.8, "centre_eV": -1.99, "lower_mark_eV": -3.4, "upper_mark_eV": -0.8}, "Al 3p": {"electrons_per_atom": 2.4, "centre_eV": -3.07, "lower_mark_eV": -6.4, "upper_mark_eV": -1.0}}, "states_at_the_fermi_level_per_eV_per_atom": 0.49, "mean_states_per_eV_per_atom_in_ranges_from_the_fermi_level": {"−1.5 to 0 eV": 0.8, "−0.3 to 0 eV": 0.33, "0 to 0.3 eV": 0.53, "0 to 1.5 eV": 0.76}, "shares_at_the_fermi_level_percent": {"Hf 5d": 60, "Fe 3d": 22, "Al 3p": 8, "the rest": 10}, "states_at_the_fermi_level_per_eV_per_atom_of_its_element": {"Hf 5d": 0.59, "Fe 3d": 0.42, "Al 3p": 0.16}}, "ground_state": {"method": "r²SCAN", "program": "our DFT code", "energy_above_hull_meV_per_atom": 88, "magnetic_order": "antiferromagnetic"}, "notes_on_the_results": {"notes": ["Within 1.5 eV of the Fermi level the density of states, per eV and atom and averaged over about 0.1 eV, is highest (1.44) at the lower end of that range. Within 1.5 eV of the Fermi level it is lowest (0.27) at −0.20 eV."]}, "run_times": {"this_property": ["Our DFT code, r²SCAN single point with density of states (8 atoms, 363 k-points, 2,000-point k-mesh for the density of states, spin-polarised): 17 s on 16 vCPUs (Intel Xeon)."]}}